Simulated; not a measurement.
{"formula": "Rb2KAlP2", "space_group": "Ibam", "property": "Bader charges", "method": {"name": "r²SCAN+rVV10, with Bader's analysis of the density", "program": "our DFT code", "known_error": "In our tests on over 100 crystals, our DFT code's and VASP's mean charges of an element differed by 0.01 e in the median, and by about 0.3 e at most, in perchlorates, where our DFT code's match a calculation with all the electrons."}, "notes": ["A Bader charge is not an oxidation state: in a salt it's usually smaller, and in an alloy it also counts how the atoms share the space.", "Our own script averages the atoms' charges, and gives any maximum of the density on a bond between two like atoms of a non-metal or metalloid to those atoms.", "The remaining notes are on the crystal's structure and ground state.", "The gap in r²SCAN+rVV10 is typically 20 to 30% too narrow, by our tests."], "values": {"mean_charges_e": {"Rb": 0.73, "K": 0.72, "Al": 2.06, "P": -2.13}, "mean_basin_volumes_Å3": {"Rb": 31.4, "K": 21.1, "Al": 7.1, "P": 43.6}}, "structure": {"cell": {"a": 7.476, "b": 14.751, "c": 6.467}, "sites": [["Rb", "8j", 0.2312, 0.3214, 0], ["K", "4a", 0, 0, 0.25], ["Al", "4b", 0.5, 0, 0.25], ["P", "8j", 0.1759, 0.5869, 0]], "relaxed_in": "r²SCAN+rVV10", "starting_structure": "a calculated one, made by putting other elements into a structure from the Materials Project or the Crystallography Open Database and relaxing it with the learned potential PET-OMat"}, "ground_state": {"method": "r²SCAN+rVV10", "program": "our DFT code", "energy_above_hull_meV_per_atom": 0, "magnetic_order": "none"}, "run_times": {"this_property": ["Our DFT code, r²SCAN+rVV10 single point with Bader charges (12 atoms, 120 k-points): 74 s on 4 vCPUs (Intel Xeon)."]}}